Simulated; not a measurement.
{"formula": "Sr2CaMgSe4", "space_group": "P2/m", "property": "band gap under pressure", "method": {"name": "r²SCAN+rVV10, from cells of slightly less and more volume with the shape and atoms relaxed, at 0 K", "program": "dft", "known_error": "In our tests of r²SCAN on nine mostly stiff crystals without moments, the gap's dE/d ln V was on average 1.0 eV from the measured one and its dE/dP 7 meV per GPa, though a soft crystal's error per GPa can be many times that."}, "notes": ["The remaining notes are on the crystal's structure and ground state.", "The gap in r²SCAN+rVV10 is typically 20 to 30% too narrow, by our tests."], "values": {"gap_slope_with_pressure_meV_per_GPa": -48.2, "gap_slope_with_log_volume_eV": 2.53, "least_direct_gap_slope_with_log_volume_eV": 2.47, "hydrostatic_bulk_modulus_GPa": 52.5}, "structure": {"cell": {"a": 7.32, "b": 4.219, "c": 7.316, "beta": 109.53}, "sites": [["Sr", "1a", 0, 0, 0], ["Sr", "1f", 0, 0.5, 0.5], ["Ca", "1e", 0.5, 0.5, 0], ["Mg", "1g", 0.5, 0, 0.5], ["Se", "2m", 0.2692, 0, 0.7489], ["Se", "2n", 0.2759, 0.5, 0.2671]], "relaxed_in": "r²SCAN+rVV10", "starting_structure": "a calculated one from the Alexandria database"}, "ground_state": {"method": "r²SCAN+rVV10", "program": "dft", "energy_above_hull_meV_per_atom": 49, "band_gap_eV": 2.57, "magnetic_order": "none"}, "notes_on_the_results": {"notes": ["With 2% less and more volume (steps of 0.02 in ln V), and the shape and atoms relaxed, the pressure changes by +1.09 and −1.01 GPa, which is a bulk modulus of 52.5 GPa. Each 1% of volume changes a by 0.33%, b by 0.34% and c by 0.34%, and the angles too.", "The r²SCAN+rVV10 gap changes by −52 meV when squeezed and by +50 meV when stretched, so dE/d ln V is 2.53 eV and dE/dP is −48.2 meV per GPa.", "The least direct gap changes by −51 meV when squeezed and by +48 meV when stretched, so its dE/d ln V is 2.47 eV and its dE/dP is −47.0 meV per GPa."]}, "run_times": {"this_property": ["r²SCAN+rVV10 relaxation in a fixed cell, 7 runs (8 atoms, 200 k-points): from 9 s (1 step) to 16 s (3 steps) on 16 vCPUs (AMD EPYC), summing to 87 s.", "r²SCAN+rVV10 single point with band energies, 3 runs (8 atoms, 48 k-points, bands at 55 k-points): 14 s each on 4 vCPUs (AMD EPYC), summing to 42 s.", "Together these used 26 vCPU-minutes."]}}